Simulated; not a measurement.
{"formula": "CuAl2", "space_group": "I4/mcm", "property": "relaxed structure and ground state", "method": {"name": "optB88-vdW", "program": "VASP 6.6.1", "in_general": "The crystal is relaxed with density functional theory in VASP, a plane-wave PAW code, using optB88-vdW, a nonlocal van der Waals functional, with spin. DFT starts from a learned potential's guess (PET-MAD or PET-OMat) where that lies near the starting structure, and from the starting structure too where the guess goes far. A few collinear magnetic orders are tried wherever a moment survives, and the relaxation keeps the starting symmetry unless such an order lowers it. All this is at 0 K, for perfectly ordered crystals, without zero-point energy, spin–orbit coupling or a Hubbard U. VASP gives the energies, forces and stresses, and our own optimiser moves the atoms and the cell, with the stress corrected for the finite cutoff."}, "structure": {"cell": {"a": 6.088, "c": 4.845}, "sites": [["Cu", "4a", 0, 0, 0.25], ["Al", "8h", 0.1571, 0.6571, 0]], "relaxed_in": "optB88-vdW", "starting_structure": "a measured one from the Crystallography Open Database", "before_relaxation": {"space_group": "I4/mcm", "cell": {"a": 6.067, "c": 4.877}, "sites": [["Cu", "4a", 0, 0, 0.25], ["Al", "8h", 0.1581, 0.6581, 0]]}}, "values": {"volume_Å3_per_atom": 14.97, "density_g_per_cm3": 4.35, "formation_energy_eV_per_atom": -0.167, "band_gap_eV": 0.0, "magnetic_order": "none"}, "measured": ["Measured at an unlisted temperature: a = 6.067 Å and c = 4.877 Å (Meetsma et al., Journal of Solid State Chemistry, 1989; COD 9012196). The relaxed volume is the same. In the measured cell, the relaxed fractional coordinates put every atom within 0.01 Å of its measured place."], "notes_on_the_results": {"notes": ["Relaxed CuAl₂: space group I4/mcm, 6 atoms in the primitive cell, 14.97 Å³ per atom, 4.35 g/cm³", "Neighbours: Cu has 2 Cu at 2.42 Å and 8 Al at 2.60 Å. Al has 4 Cu at 2.60 Å and 7 Al (1 at 2.71, 2 at 2.90 and 4 at 3.09 Å).", "Formation energy: −0.167 eV per atom, from fcc Cu (space group Fm-3m) and fcc Al (space group Fm-3m).", "Magnetism: no moments. No lower state came from starting with parallel spins.", "Band gap (optB88-vdW): none, so it is a metal. The density of states at the Fermi level, averaged over about 0.1 eV, is 0.33 per eV per atom."]}, "run_times": {"this_calculation": ["VASP, optB88-vdW single point, 4 runs (6 atoms): from 17 s (45 k-points, spin-polarised, light settings) to 32 s (256 k-points, spin-polarised, light settings) on 16 vCPUs, summing to 95 s.", "The learned potential PET-OMat, finite-difference Hessian to precondition DFT's relaxation, 2 runs (6 atoms): 14 s each on 4 vCPUs (AMD EPYC).", "VASP, optB88-vdW relaxation, 2 runs (6 atoms): 75 s (6×6×6 k-mesh, 4 steps) and 77 s (8×8×8 k-mesh, 5 steps) on 16 vCPUs (AMD EPYC).", "VASP, optB88-vdW single point with band energies (6 atoms, 8×8×8 k-mesh, bands at 146 k-points): 47 s on 16 vCPUs (AMD EPYC).", "Together these used 80 vCPU-minutes."]}}